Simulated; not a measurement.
{"material": "amorphous SiO₂/largely crystalline HfO₂ with an oxide layer of 75% V and 25% Sc", "family": "dipole layers between amorphous silica and largely crystalline hafnia", "design": {"dopant": "V", "codopant": "Sc", "share": 25}, "added_cations_1e14_per_cm2": {"Sc": 1.81, "V": 5.44}, "method": "Learned potentials made this structure. NEP89 quenched the two films, and PET-MAD relaxed them, and then, with every mass set to 25 u, melted the middle of the stack at 5000 K, held it at 3200 K for 4.5 ps, cooled it to 1400 K in 9 ps and then to 100 K, and relaxed it. r²SCAN at 500 eV (PAW, Γ point, dipole correction) then relaxed it for up to 12 steps, towards 0.12 eV/Å. Atoms tagged 0 stayed where the potentials put them, and those tagged 2 moved as one body. The undoped stacks' and crystalline oxides' values were calculated beforehand in the DFT code, with the same PAW files. A threshold shift is the vacuum step of a blank, which is the same stack with a layer of HfO₂, less this stack's.", "check_against_measurements": "This method missed its check: for six elements, differences between mean shifts were 0.32 V off, where 0.25 was allowed and predicting no change gives 0.44. That supports a large change's direction, and not its size. The other quantities are unchecked. Measured with Sc alone, in other stacks: −0.05 V for a whole film of its oxide, with fixed charge taken out (Adachi et al., ECS Transactions 11(4), 157, 2007). No measured shift was compared for V.", "limits": "There is no silicon channel, gate metal or fixed charge, and the layer was put at the interface by hand. The potentials have no explicit long-range electrostatics. PET-MAD's energies favour large dipoles more than r²SCAN's do, so it probably exaggerates differences between layers. The slab's free faces can set its gap. The melt's height is fixed by an assumed volume for each oxide, which the added thickness mostly repeats.", "note": "This is one small glass. Its step scatters from glass to glass by 0.6 to 1.2 V, depending on the layer, so only the mean of many is a prediction. A state's shares are as the DFT code divides it among the atoms, and another division would give other shares.", "zero_of_the_shifts": "The blank only adds HfO₂ to HfO₂, which should shift nothing, yet its vacuum step lies 0.26 ± 0.05 V from that of the stack with no layer, for an unknown cause. So the zero of these shifts is unsure by about that much, and those from the blank were mostly more negative than the measured ones. This layer's mean shift is negative from the blank and positive from the stack with no layer, so the calculation doesn't show which way it moves a threshold.", "threshold_shift_of_all_cells_V": {"mean": -0.127, "standard_error": 0.072, "cells": 121, "mean_from_the_stack_with_no_layer": 0.141}, "r2SCAN": {"vacuum_step_hafnia_less_silica_eV": -1.02, "slab_gap_eV": 2.3, "highest_filled_state_shares": {"O": 0.95, "Si": 0.0, "Hf": 0.05, "V": 0.0, "Sc": 0.0}, "lowest_empty_state_shares": {"O": 0.28, "Si": 0.0, "Hf": 0.02, "V": 0.69, "Sc": 0.0}, "threshold_shift_V": -0.885, "largest_force_left_eV_per_angstrom": 0.095, "dopants": {"Sc": {"effective_coordination_number": 5.2, "oxygen_bond_angstrom": 2.094, "share_of_its_oxygens_on_Si": 0.18, "share_of_its_oxygens_on_Hf": 0.45}, "V": {"effective_coordination_number": 3.79, "oxygen_bond_angstrom": 1.716, "share_of_its_oxygens_on_Si": 0.25, "share_of_its_oxygens_on_Hf": 0.46}}, "Si_O_Si_bridges": 43, "oxygens_on_one_Si": 10, "O_O_bonds": 0}, "structure_from_the_learned_potentials": {"cell_angstrom": [10.5, 10.5, 30.0], "elements": "O O O O O Si O Si O O O O Si O Si O Si O Si O O O O Si O Si Si Si O Si O O O Si O Si Si O Si Si O O Si O O Si O Si O O O O O O O Si Si O O O O Si O O O O O O Si O O Si O Hf O O O O Hf Hf O O Hf O O Hf O O Hf O Hf O O O O O Hf O Hf O O O O O O O Hf O O O Hf Hf Hf O O Hf O Hf Hf O O O Hf Hf Hf O O O O O O Hf Hf Hf O O Hf O O O O O O Hf O O V O V V V O O Sc O V O O O O O V O O O O Sc O O O", "tags": "00010111010101100110000000010110111000000010110111001100010111111011110112222121121122112121222212112222122121122112121222111122211211121111121211111111111111111111111111", "positions_angstrom": [[1.98, 3.914, 8.083], [7.871, 2.614, 8.201], [5.545, 5.747, 6.705], [5.027, 8.068, 10.48], [4.013, 0.08, 6.125], [1.817, 1.718, 12.06], [4.113, 5.614, 10.545], [10.475, 6.261, 11.038], [9.98, 6.447, 5.323], [7.463, 5.173, 12.46], [4.756, 4.007, 8.472], [5.016, 2.565, 13.593], [0.583, 4.335, 8.812], [7.038, 9.632, 9.988], [1.886, 8.448, 11.864], [0.914, 9.46, 9.062], [7.845, 2.907, 6.586], [10.465, 5.764, 12.623], [1.945, 0.064, 9.695], [8.814, 4.104, 6.065], [8.344, 1.584, 5.75], [6.611, 7.559, 8.382], [1.002, 4.284, 5.669], [5.262, 9.753, 6.741], [1.362, 9.98, 6.549], [8.335, 0.04, 6.273], [10.143, 5.045, 6.164], [4.933, 2.097, 12.036], [5.351, 8.254, 6.117], [6.88, 6.402, 13.347], [1.217, 0.771, 13.206], [2.798, 0.661, 8.376], [0.638, 7.716, 11.089], [7.401, 0.254, 11.089], [1.392, 3.231, 12.551], [9.176, 7.733, 5.962], [5.084, 4.227, 6.903], [10.095, 8.07, 7.258], [2.203, 3.553, 6.495], [0.196, 9.522, 7.614], [6.27, 3.27, 6.335], [4.989, 9.603, 8.328], [4.617, 1.91, 15.024], [9.394, 0.018, 7.528], [6.049, 1.004, 11.615], [5.126, 4.511, 9.956], [2.123, 1.965, 6.19], [4.443, 6.924, 11.446], [4.053, 8.144, 16.025], [6.576, 5.251, 9.927], [6.756, 10.362, 6.612], [8.835, 9.25, 5.344], [3.422, 1.57, 11.906], [6.93, 9.445, 14.915], [10.26, 2.956, 8.985], [2.582, 0.539, 6.777], [6.294, 7.138, 6.835], [2.516, 9.625, 10.927], [7.734, 7.048, 6.154], [5.433, 6.718, 12.701], [8.491, 3.674, 10.653], [7.849, 5.116, 10.899], [8.935, 6.275, 10.545], [3.04, 7.355, 12.06], [1.317, 1.317, 10.545], [10.331, 5.324, 7.766], [5.172, 3.306, 11.007], [0.804, 5.168, 10.179], [8.788, 2.551, 9.533], [6.737, 5.971, 14.891], [3.7, 4.014, 6.087], [5.921, 8.703, 9.318], [8.823, 2.138, 20.839], [1.842, 7.302, 23.149], [5.34, 0.619, 24.677], [0.092, 0.933, 22.85], [5.339, 3.426, 24.615], [3.973, 5.196, 19.894], [8.843, 2.052, 23.144], [1.956, 1.775, 17.242], [8.966, 9.925, 20.774], [1.84, 0.62, 24.672], [3.487, 3.26, 20.397], [8.071, 10.059, 12.366], [5.344, 8.68, 24.623], [5.343, 7.303, 23.154], [0.266, 2.085, 18.751], [8.344, 1.152, 17.283], [3.593, 9.968, 24.248], [0.007, 9.782, 18.786], [0.094, 9.97, 24.247], [8.508, 6.228, 17.252], [3.592, 0.934, 22.857], [8.843, 5.867, 24.674], [5.338, 5.866, 24.677], [7.096, 8.711, 22.672], [6.399, 1.301, 17.75], [0.092, 6.186, 22.855], [0.509, 10.339, 14.761], [5.392, 7.572, 21.074], [1.841, 5.866, 24.67], [3.592, 6.186, 22.854], [1.838, 3.427, 24.61], [7.092, 6.187, 22.862], [5.898, 5.584, 17.478], [3.586, 3.456, 22.66], [0.09, 4.716, 24.239], [1.268, 7.748, 16.162], [0.092, 8.707, 22.669], [2.692, 5.855, 17.442], [0.162, 3.205, 20.453], [3.588, 4.716, 24.241], [5.341, 2.052, 23.148], [1.578, 4.51, 20.005], [7.071, 7.783, 19.05], [7.093, 9.969, 24.253], [5.333, 2.599, 21.009], [1.841, 2.051, 23.141], [7.036, 9.086, 20.573], [1.845, 8.678, 24.618], [8.841, 3.428, 24.613], [0.087, 3.457, 22.656], [2.121, 6.285, 19.381], [5.378, 6.518, 19.277], [0.156, 8.699, 20.466], [0.168, 7.01, 19.172], [7.09, 3.46, 22.662], [7.092, 0.937, 22.863], [8.844, 8.679, 24.626], [9.327, 3.161, 13.693], [9.762, 8.622, 14.784], [7.09, 4.717, 24.246], [7.171, 3.482, 20.492], [9.202, 0.67, 19.134], [0.378, 1.66, 15.923], [8.847, 0.62, 24.674], [8.675, 6.342, 19.32], [9.164, 4.509, 19.937], [2.198, 9.796, 20.516], [3.205, 2.347, 18.66], [1.861, 2.215, 21.094], [3.601, 8.71, 22.667], [9.117, 0.435, 14.533], [8.843, 7.306, 23.154], [1.368, 8.709, 13.393], [4.74, 10.44, 17.428], [3.866, 9.848, 16.156], [1.874, 7.41, 21.068], [0.136, 4.122, 13.469], [8.192, 9.287, 13.971], [3.618, 8.939, 20.699], [6.607, 2.93, 18.718], [8.506, 1.184, 10.329], [8.935, 2.14, 15.586], [4.924, 9.971, 20.565], [2.71, 6.902, 16.086], [5.949, 1.949, 15.908], [7.123, 0.134, 19.256], [2.178, 10.364, 16.406], [2.523, 6.202, 14.617], [0.394, 4.815, 14.94], [7.264, 5.37, 16.464], [7.941, 7.608, 13.269], [3.657, 7.824, 19.191], [8.854, 7.481, 20.999], [6.855, 5.401, 20.1], [0.485, 7.044, 14.373], [4.316, 0.249, 14.757], [3.275, 2.382, 15.813], [7.904, 3.842, 16.243]]}, "structure_after_r2SCAN": {"cell_angstrom": [10.5, 10.5, 30.0], "elements": "O O O O O Si O Si O O O O Si O Si O Si O Si O O O O Si O Si Si Si O Si O O O Si O Si Si O Si Si O O Si O O Si O Si O O O O O O O Si Si O O O O Si O O O O O O Si O O Si O Hf O O O O Hf Hf O O Hf O O Hf O O Hf O Hf O O O O O Hf O Hf O O O O O O O Hf O O O Hf Hf Hf O O Hf O Hf Hf O O O Hf Hf Hf O O O O O O Hf Hf Hf O O Hf O O O O O O Hf O O V O V V V O O Sc O V O O O O O V O O O O Sc O O O", "tags": "00010111010101100110000000010110111000000010110111001100010111111011110112222121121122112121222212112222122121122112121222111122211211121111121211111111111111111111111111", "positions_angstrom": [[1.98, 3.914, 8.083], [7.871, 2.614, 8.201], [5.545, 5.747, 6.705], [5.133, 8.104, 10.502], [4.013, 0.08, 6.125], [2.091, 1.684, 12.012], [4.363, 5.585, 10.645], [10.577, 6.236, 11.007], [9.98, 6.447, 5.323], [7.511, 5.211, 12.325], [4.756, 4.007, 8.472], [5.222, 2.503, 13.468], [0.583, 4.335, 8.812], [7.161, 9.612, 9.885], [2.014, 8.381, 11.776], [0.914, 9.46, 9.062], [7.845, 2.907, 6.586], [10.6, 5.736, 12.585], [1.975, 0.039, 9.685], [8.814, 4.104, 6.065], [8.344, 1.584, 5.75], [6.611, 7.559, 8.382], [1.002, 4.284, 5.669], [5.262, 9.753, 6.741], [1.362, 9.98, 6.549], [8.335, 0.04, 6.273], [10.143, 5.045, 6.164], [5.17, 2.073, 11.907], [5.351, 8.254, 6.117], [7.093, 6.442, 13.282], [1.738, 0.699, 13.222], [2.798, 0.661, 8.376], [0.783, 7.662, 10.98], [7.57, 0.176, 11.025], [1.686, 3.197, 12.521], [9.176, 7.733, 5.962], [5.084, 4.227, 6.903], [10.095, 8.07, 7.258], [2.203, 3.553, 6.495], [0.196, 9.522, 7.614], [6.27, 3.27, 6.335], [4.989, 9.603, 8.328], [4.906, 1.795, 14.889], [9.394, 0.018, 7.528], [6.238, 0.924, 11.558], [5.3, 4.506, 9.907], [2.123, 1.965, 6.19], [4.623, 6.946, 11.485], [4.365, 7.938, 15.643], [6.738, 5.247, 9.73], [6.756, 10.362, 6.612], [8.835, 9.25, 5.344], [3.66, 1.61, 11.618], [7.283, 9.489, 14.878], [10.26, 2.956, 8.985], [2.582, 0.539, 6.777], [6.294, 7.138, 6.835], [2.618, 9.573, 10.852], [7.734, 7.048, 6.154], [5.627, 6.882, 12.754], [8.531, 3.638, 10.649], [7.945, 5.114, 10.785], [9.056, 6.258, 10.472], [3.181, 7.326, 12.032], [1.375, 1.262, 10.589], [10.331, 5.324, 7.766], [5.518, 3.284, 10.915], [0.889, 5.111, 10.183], [8.809, 2.529, 9.516], [7.049, 5.926, 14.804], [3.7, 4.014, 6.087], [5.969, 8.728, 9.298], [9.374, 1.841, 20.604], [2.4, 6.999, 22.905], [5.897, 0.316, 24.433], [0.649, 0.63, 22.606], [5.896, 3.123, 24.371], [4.491, 4.908, 19.628], [9.4, 1.749, 22.9], [2.375, 1.555, 17.122], [9.492, 9.644, 20.53], [2.397, 0.317, 24.428], [4.039, 2.971, 20.162], [8.254, 9.944, 12.269], [5.901, 8.376, 24.379], [5.9, 7.0, 22.909], [0.754, 1.835, 18.541], [8.812, 0.896, 17.005], [4.15, 9.665, 24.004], [0.537, 9.558, 18.558], [0.651, 9.667, 24.002], [8.978, 5.927, 17.024], [4.149, 0.631, 22.613], [9.4, 5.564, 24.43], [5.895, 5.563, 24.432], [7.653, 8.408, 22.428], [6.886, 1.013, 17.5], [0.649, 5.883, 22.611], [0.884, 10.192, 14.666], [5.936, 7.279, 20.842], [2.398, 5.563, 24.426], [4.149, 5.884, 22.61], [2.396, 3.124, 24.365], [7.649, 5.884, 22.617], [6.341, 5.25, 17.301], [4.143, 3.153, 22.415], [0.647, 4.412, 23.995], [1.606, 7.623, 16.027], [0.649, 8.404, 22.424], [3.084, 5.646, 17.144], [0.708, 2.938, 20.246], [4.145, 4.413, 23.997], [5.898, 1.749, 22.904], [2.111, 4.222, 19.726], [7.612, 7.489, 18.815], [7.651, 9.666, 24.009], [5.885, 2.314, 20.76], [2.398, 1.748, 22.897], [7.572, 8.79, 20.332], [2.402, 8.374, 24.374], [9.398, 3.125, 24.369], [0.644, 3.154, 22.412], [2.65, 6.004, 19.127], [5.916, 6.229, 19.08], [0.691, 8.432, 20.214], [0.697, 6.754, 18.93], [7.647, 3.158, 22.418], [7.649, 0.634, 22.619], [9.401, 8.376, 24.382], [9.608, 3.032, 13.448], [9.987, 8.559, 14.864], [7.647, 4.414, 24.002], [7.732, 3.201, 20.263], [9.681, 0.408, 18.899], [0.772, 1.474, 15.79], [9.404, 0.317, 24.43], [9.217, 6.057, 19.091], [9.704, 4.235, 19.731], [2.736, 9.506, 20.283], [3.771, 2.018, 18.446], [2.407, 1.937, 20.85], [4.158, 8.407, 22.423], [9.554, 0.353, 14.233], [9.4, 7.003, 22.91], [1.441, 8.611, 13.287], [5.252, 10.095, 17.18], [4.287, 9.634, 15.927], [2.427, 7.12, 20.815], [0.369, 4.06, 13.347], [8.513, 9.253, 13.905], [4.152, 8.636, 20.454], [7.219, 2.611, 18.493], [8.645, 1.139, 10.286], [9.383, 2.0, 15.378], [5.467, 9.662, 20.336], [3.01, 6.725, 15.815], [6.222, 1.814, 15.791], [7.633, -0.18, 18.993], [2.631, 10.172, 16.294], [2.639, 6.038, 14.374], [0.52, 4.687, 14.869], [7.669, 5.15, 16.254], [8.253, 7.558, 13.226], [4.202, 7.536, 18.944], [9.398, 7.195, 20.758], [7.396, 5.113, 19.88], [0.596, 6.937, 14.374], [4.645, 0.137, 14.572], [3.559, 2.259, 15.648], [8.235, 3.622, 15.914]]}, "run_times": ["melt and quench of 2 cells with the learned potential PET-MAD, 64 runs (170 atoms): 3,135 to 6,532 s each on 4 vCPUs (AMD EPYC).", "r²SCAN relaxation, 127 runs (170 atoms): 95 to 1,466 s each on 16 vCPUs (AMD EPYC, Intel Xeon).", "HSE06 single point, 4 runs (170 atoms): 606 to 835 s each on 16 vCPUs (AMD EPYC)."]}